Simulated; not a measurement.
{"series": "Wet etching by water, with 3 further water molecules: Ga(OH)₂(H₂O) bound to an element of group V", "what_changes": "the group that leaves", "about": "These values are gathered from the members' own records, and the series may have further members that aren't given here. A pair of members is compared in the methods that have both. The methods disagree on it if two put it in opposite orders, each by more than any stated margin, and it's otherwise too close to tell if one is within that margin. Signs are counted likewise. A percentage is null where the mean size is within the margin. Agreement between methods doesn't show that they're right.", "quantities": [{"quantity": "the free-energy barrier at 25 °C, in kJ/mol, as the largest rise from the separate reactants, their complex or an intermediate", "methods_and_checks": ["Each cluster is a free molecule, whose name gives the bond that breaks after a dash, or as atoms 1 and 2 of its SMILES, and one step's rate isn't a film's etch rate. The functionals' values are def2-TZVPD single points by PySCF 2.15.1, in SMD water unless another continuum is named, on B3LYP-D4's structures, which a learned potential proposed, and with B3LYP-D4's vibrations. Any CCSD(T) is Psi4 1.11's DLPNO, with MP2's correction to the basis limit and ωB97M-V's solvation. The separate reactants are the cluster alone, and the etchant with its waters, each at 1 mol/L but for water, which is pure. Every method's barrier is along the path whose top is the lowest found by ωB97M-V, though it may start from a minimum beside that path, and every method's highest free energy is on that same path, which needn't be the lowest by the other methods. These calculations missed their check against measurements. ωB97M-V's barriers are 13 kJ/mol (17%) off on average for molecules in water, and order 49 of 53 clearly different pairs rightly, but its differences are about as far off as the measured ones are large. Against films' etch rates it's 27 kJ/mol (30%) off for Si, Ge and their compounds, and 44 (54%) too low for metals' oxides. It orders only 24 of 35 clear pairs of films rightly, and wrongly makes nitride faster than silica in dilute HF, and Ge slower than Si in H₂O₂.", "A metal starts with at most four neighbours here, fewer than it has in many solids, and so may react far more easily than its film. Its levels include its uptake of water, which is taken to be fast, so they aren't like for like with a nonmetal's. It can take up only the case's own few waters, which it shares with any second metal, so it may still have too few."], "members": [{"member": "Ga(OH)₂(H₂O)–NH₂", "note": "Hydrolysis. The cluster's form has NH₃(Ga) and OH(Ga) in place of the named form's NH₂(Ga) and OH₂(Ga), since none was found that is clearly lower by ωB97M-V.", "ωB97M-V": 48.6, "PBE0-D3(BJ)": 46.0, "r²SCAN-D4": 39.7, "LC-ωPBE-D3(BJ)": 54.0, "ωB97M-V in C-PCM": 39.5}, {"member": "Ga(OH)₂(H₂O)–PH₂", "note": "Hydrolysis.", "ωB97M-V": 71.9, "PBE0-D3(BJ)": 58.0, "r²SCAN-D4": 55.0, "LC-ωPBE-D3(BJ)": 56.9, "CCSD(T)": 73.0, "ωB97M-V in C-PCM": 74.9}, {"member": "Ga(OH)₂(H₂O)–AsH₂", "note": "Hydrolysis.", "ωB97M-V": 77.1, "PBE0-D3(BJ)": 65.4, "r²SCAN-D4": 63.6, "LC-ωPBE-D3(BJ)": 61.4, "CCSD(T)": 86.8, "ωB97M-V in C-PCM": 90.3}, {"member": "Ga(OH)₂(H₂O)–SbH₂", "note": "Hydrolysis.", "ωB97M-V": 103.8, "PBE0-D3(BJ)": 95.0, "r²SCAN-D4": 93.7, "LC-ωPBE-D3(BJ)": 87.5, "ωB97M-V in C-PCM": 118.7}], "agreement": {"margin": 4.0, "all methods": {"on_each_member's_sign": {"agree": 4, "disagree": 0}, "on_each_pair's_order": {"agree": 5, "disagree": 0, "too_close_to_tell": 1}}, "PBE0-D3(BJ) against ωB97M-V": {"on_each_member's_sign": {"agree": 4, "disagree": 0}, "on_each_pair's_order": {"agree": 6, "disagree": 0}, "mean_difference": -9.25, "mean_absolute_difference_as_percent_of_the_mean_size": 12.3, "mean_absolute_difference_in_changes_between_members_as_percent_of_their_mean_size": 21.5}, "r²SCAN-D4 against ωB97M-V": {"on_each_member's_sign": {"agree": 4, "disagree": 0}, "on_each_pair's_order": {"agree": 6, "disagree": 0}, "mean_difference": -12.3, "mean_absolute_difference_as_percent_of_the_mean_size": 16.4, "mean_absolute_difference_in_changes_between_members_as_percent_of_their_mean_size": 16.0}, "LC-ωPBE-D3(BJ) against ωB97M-V": {"on_each_member's_sign": {"agree": 4, "disagree": 0}, "on_each_pair's_order": {"agree": 5, "disagree": 0, "too_close_to_tell": 1}, "mean_difference": -10.4, "mean_absolute_difference_as_percent_of_the_mean_size": 17.4, "mean_absolute_difference_in_changes_between_members_as_percent_of_their_mean_size": 38.5}, "ωB97M-V in C-PCM against ωB97M-V": {"on_each_member's_sign": {"agree": 4, "disagree": 0}, "on_each_pair's_order": {"agree": 6, "disagree": 0}, "mean_difference": 5.5, "mean_absolute_difference_as_percent_of_the_mean_size": 13.3, "mean_absolute_difference_in_changes_between_members_as_percent_of_their_mean_size": 48.1}, "CCSD(T) against ωB97M-V": {"on_each_member's_sign": {"agree": 2, "disagree": 0}, "on_each_pair's_order": {"agree": 1, "disagree": 0}, "mean_difference": 5.4, "mean_absolute_difference_as_percent_of_the_mean_size": 7.2, "mean_absolute_difference_in_changes_between_members_as_percent_of_their_mean_size": 165.4}}}, {"quantity": "the path's highest free energy above the separate reactants at 25 °C, in kJ/mol", "methods_and_checks": ["Each cluster is a free molecule, whose name gives the bond that breaks after a dash, or as atoms 1 and 2 of its SMILES, and one step's rate isn't a film's etch rate. The functionals' values are def2-TZVPD single points by PySCF 2.15.1, in SMD water unless another continuum is named, on B3LYP-D4's structures, which a learned potential proposed, and with B3LYP-D4's vibrations. Any CCSD(T) is Psi4 1.11's DLPNO, with MP2's correction to the basis limit and ωB97M-V's solvation. The separate reactants are the cluster alone, and the etchant with its waters, each at 1 mol/L but for water, which is pure. Every method's barrier is along the path whose top is the lowest found by ωB97M-V, though it may start from a minimum beside that path, and every method's highest free energy is on that same path, which needn't be the lowest by the other methods. These calculations missed their check against measurements. ωB97M-V's barriers are 13 kJ/mol (17%) off on average for molecules in water, and order 49 of 53 clearly different pairs rightly, but its differences are about as far off as the measured ones are large. Against films' etch rates it's 27 kJ/mol (30%) off for Si, Ge and their compounds, and 44 (54%) too low for metals' oxides. It orders only 24 of 35 clear pairs of films rightly, and wrongly makes nitride faster than silica in dilute HF, and Ge slower than Si in H₂O₂.", "A metal starts with at most four neighbours here, fewer than it has in many solids, and so may react far more easily than its film. Its levels include its uptake of water, which is taken to be fast, so they aren't like for like with a nonmetal's. It can take up only the case's own few waters, which it shares with any second metal, so it may still have too few."], "members": [{"member": "Ga(OH)₂(H₂O)–NH₂", "ωB97M-V": 48.6, "PBE0-D3(BJ)": 46.0, "r²SCAN-D4": 39.7, "LC-ωPBE-D3(BJ)": 54.0, "ωB97M-V in C-PCM": 39.5}, {"member": "Ga(OH)₂(H₂O)–PH₂", "ωB97M-V": 66.6, "PBE0-D3(BJ)": 44.8, "r²SCAN-D4": 38.2, "LC-ωPBE-D3(BJ)": 51.8, "CCSD(T)": 72.2, "ωB97M-V in C-PCM": 59.1}, {"member": "Ga(OH)₂(H₂O)–AsH₂", "ωB97M-V": 76.9, "PBE0-D3(BJ)": 57.2, "r²SCAN-D4": 51.8, "LC-ωPBE-D3(BJ)": 61.0, "CCSD(T)": 86.8, "ωB97M-V in C-PCM": 79.2}, {"member": "Ga(OH)₂(H₂O)–SbH₂", "ωB97M-V": 100.6, "PBE0-D3(BJ)": 84.1, "r²SCAN-D4": 79.2, "LC-ωPBE-D3(BJ)": 84.3, "ωB97M-V in C-PCM": 104.0}], "agreement": {"margin": 4.0, "all methods": {"on_each_member's_sign": {"agree": 4, "disagree": 0}, "on_each_pair's_order": {"agree": 5, "disagree": 0, "too_close_to_tell": 1}}, "PBE0-D3(BJ) against ωB97M-V": {"on_each_member's_sign": {"agree": 4, "disagree": 0}, "on_each_pair's_order": {"agree": 5, "disagree": 0, "too_close_to_tell": 1}, "mean_difference": -15.2, "mean_absolute_difference_as_percent_of_the_mean_size": 20.7, "mean_absolute_difference_in_changes_between_members_as_percent_of_their_mean_size": 36.6}, "r²SCAN-D4 against ωB97M-V": {"on_each_member's_sign": {"agree": 4, "disagree": 0}, "on_each_pair's_order": {"agree": 5, "disagree": 0, "too_close_to_tell": 1}, "mean_difference": -20.9, "mean_absolute_difference_as_percent_of_the_mean_size": 28.6, "mean_absolute_difference_in_changes_between_members_as_percent_of_their_mean_size": 37.4}, "LC-ωPBE-D3(BJ) against ωB97M-V": {"on_each_member's_sign": {"agree": 4, "disagree": 0}, "on_each_pair's_order": {"agree": 5, "disagree": 0, "too_close_to_tell": 1}, "mean_difference": -10.4, "mean_absolute_difference_as_percent_of_the_mean_size": 17.9, "mean_absolute_difference_in_changes_between_members_as_percent_of_their_mean_size": 39.8}, "ωB97M-V in C-PCM against ωB97M-V": {"on_each_member's_sign": {"agree": 4, "disagree": 0}, "on_each_pair's_order": {"agree": 6, "disagree": 0}, "mean_difference": -2.72, "mean_absolute_difference_as_percent_of_the_mean_size": 7.6, "mean_absolute_difference_in_changes_between_members_as_percent_of_their_mean_size": 28.4}, "CCSD(T) against ωB97M-V": {"on_each_member's_sign": {"agree": 2, "disagree": 0}, "on_each_pair's_order": {"agree": 1, "disagree": 0}, "mean_difference": 7.75, "mean_absolute_difference_as_percent_of_the_mean_size": 10.8, "mean_absolute_difference_in_changes_between_members_as_percent_of_their_mean_size": 41.7}}}, {"quantity": "the free energy of the whole reaction with the neutral reagent, between separate molecules with no explicit water at 25 °C, in kJ/mol", "methods_and_checks": ["Each cluster is a free molecule, whose name gives the bond that breaks after a dash, or as atoms 1 and 2 of its SMILES, and one step's rate isn't a film's etch rate. The functionals' values are def2-TZVPD single points by PySCF 2.15.1, in SMD water unless another continuum is named, on B3LYP-D4's structures, which a learned potential proposed, and with B3LYP-D4's vibrations. Any CCSD(T) is Psi4 1.11's DLPNO, with MP2's correction to the basis limit and ωB97M-V's solvation. The separate reactants are the cluster alone, and the etchant with its waters, each at 1 mol/L but for water, which is pure.", "Against eight measured equilibria, ωB97M-V's net reactions are 28 kJ/mol (109%) too favourable for the four in which HF replaces a borate's OH, and 6 (47%) off on average for the rest."], "members": [{"member": "Ga(OH)₂(H₂O)–NH₂", "note": "The form of [NH2][Ga]([OH])([OH])<-[OH2] that is used has NH₃(Ga) and OH(Ga) in place of the named form's NH₂(Ga) and OH₂(Ga), since none was found that is clearly lower by ωB97M-V.", "ωB97M-V": 39.1, "PBE0-D3(BJ)": 43.1, "r²SCAN-D4": 40.7, "LC-ωPBE-D3(BJ)": 45.1, "CCSD(T)": 40.6, "ωB97M-V in C-PCM": 37.9}, {"member": "Ga(OH)₂(H₂O)–PH₂", "ωB97M-V": -19.5, "PBE0-D3(BJ)": -9.1, "r²SCAN-D4": -17.5, "LC-ωPBE-D3(BJ)": -17.4, "CCSD(T)": -17.9, "ωB97M-V in C-PCM": -21.0}, {"member": "Ga(OH)₂(H₂O)–AsH₂", "ωB97M-V": -3.9, "PBE0-D3(BJ)": 5.7, "r²SCAN-D4": -3.4, "LC-ωPBE-D3(BJ)": -3.9, "CCSD(T)": -2.5, "ωB97M-V in C-PCM": -4.3}, {"member": "Ga(OH)₂(H₂O)–SbH₂", "ωB97M-V": -0.1, "PBE0-D3(BJ)": 10.8, "r²SCAN-D4": 0.5, "LC-ωPBE-D3(BJ)": -0.6, "CCSD(T)": 2.2, "ωB97M-V in C-PCM": -0.3}], "agreement": {"margin": 4.0, "all methods": {"on_each_member's_sign": {"agree": 2, "disagree": 1, "too_close_to_tell": 1}, "on_each_pair's_order": {"agree": 5, "disagree": 0, "too_close_to_tell": 1}}, "PBE0-D3(BJ) against ωB97M-V": {"on_each_member's_sign": {"agree": 2, "disagree": 0, "too_close_to_tell": 2}, "on_each_pair's_order": {"agree": 5, "disagree": 0, "too_close_to_tell": 1}, "mean_difference": 8.72, "mean_absolute_difference_as_percent_of_the_mean_size": 55.8, "mean_absolute_difference_in_changes_between_members_as_percent_of_their_mean_size": 12.0}, "r²SCAN-D4 against ωB97M-V": {"on_each_member's_sign": {"agree": 2, "disagree": 0, "too_close_to_tell": 2}, "on_each_pair's_order": {"agree": 5, "disagree": 0, "too_close_to_tell": 1}, "mean_difference": 1.18, "mean_absolute_difference_as_percent_of_the_mean_size": 7.5, "mean_absolute_difference_in_changes_between_members_as_percent_of_their_mean_size": 3.1}, "LC-ωPBE-D3(BJ) against ωB97M-V": {"on_each_member's_sign": {"agree": 2, "disagree": 0, "too_close_to_tell": 2}, "on_each_pair's_order": {"agree": 5, "disagree": 0, "too_close_to_tell": 1}, "mean_difference": 1.9, "mean_absolute_difference_as_percent_of_the_mean_size": 13.7, "mean_absolute_difference_in_changes_between_members_as_percent_of_their_mean_size": 12.0}, "CCSD(T) against ωB97M-V": {"on_each_member's_sign": {"agree": 2, "disagree": 0, "too_close_to_tell": 2}, "on_each_pair's_order": {"agree": 5, "disagree": 0, "too_close_to_tell": 1}, "mean_difference": 1.7, "mean_absolute_difference_as_percent_of_the_mean_size": 10.9, "mean_absolute_difference_in_changes_between_members_as_percent_of_their_mean_size": 1.6}, "ωB97M-V in C-PCM against ωB97M-V": {"on_each_member's_sign": {"agree": 2, "disagree": 0, "too_close_to_tell": 2}, "on_each_pair's_order": {"agree": 5, "disagree": 0, "too_close_to_tell": 1}, "mean_difference": -0.825, "mean_absolute_difference_as_percent_of_the_mean_size": 5.3, "mean_absolute_difference_in_changes_between_members_as_percent_of_their_mean_size": 2.6}}}]}